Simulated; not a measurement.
{"formula": "Mg4Se3S", "space_group": "Pm-3m", "property": "infrared spectrum", "method": {"name": "r²SCAN, from the harmonic vibrations at Γ and the Born charges", "program": "dft", "known_error": "In our tests of r²SCAN on 200 measured infrared and Raman lines of 41 crystals, half of the frequencies were within 1.6% and nine in ten within 7%, soft ones worst, but no intensity was compared with a measurement."}, "notes": ["Only a few kinds of bond are examined in naming a mode's motion, so it may also stretch others.", "The lines are at their harmonic, transverse frequencies. Stability away from Γ wasn't calculated. Intensities are areas, averaged over directions and for a mole of the formula as it's written. A relative one has the largest as 100, and is null where symmetry forbids the line. Only the main shares of the kinetic energy are given.", "The remaining notes are on the crystal's structure and ground state.", "The gap in r²SCAN is typically 20 to 30% too narrow, by our tests."], "caution": "Some of these results are doubtful; see the notes after them.", "structure": {"cell": {"a": 5.41}, "sites": [["Mg", "1a", 0, 0, 0], ["Mg", "3c", 0, 0.5, 0.5], ["Se", "3d", 0.5, 0, 0], ["S", "1b", 0.5, 0.5, 0.5]], "relaxed_in": "r²SCAN", "starting_structure": "a calculated one from the Alexandria database"}, "values": {"infrared_active_lines": 5, "strongest_line_cm-1": 197, "its_intensity_km_per_mol": 1564, "total_intensity_km_per_mol": 3942, "highest_polar_longitudinal_frequency_cm-1": 338, "lines": [{"frequency_cm-1": 93, "symmetry": "T2u", "relative_intensity": null, "raman_active": false, "kinetic_energy": "Se 74%, Mg 26%"}, {"frequency_cm-1": 93, "symmetry": "T1u", "relative_intensity": 11, "raman_active": false, "kinetic_energy": "Mg 62%, Se 32%"}, {"frequency_cm-1": 124, "symmetry": "T1u", "relative_intensity": 35, "raman_active": false, "kinetic_energy": "Mg 57%, Se 42%", "motion": "stretches Mg–S"}, {"frequency_cm-1": 197, "symmetry": "T1u", "relative_intensity": 100, "raman_active": false, "kinetic_energy": "S 76%, Mg 20%", "motion": "stretches Mg–S"}, {"frequency_cm-1": 210, "symmetry": "T1u", "relative_intensity": 100, "raman_active": false, "kinetic_energy": "Mg 70%, Se 26%", "motion": "stretches Mg–Se"}, {"frequency_cm-1": 222, "symmetry": "T2u", "relative_intensity": null, "raman_active": false, "kinetic_energy": "Mg 74%, Se 26%", "motion": "stretches Mg–Se"}, {"frequency_cm-1": 237, "symmetry": "T1u", "relative_intensity": 6, "raman_active": false, "kinetic_energy": "Mg 65%, Se 32%", "motion": "stretches Mg–Se"}]}, "ground_state": {"method": "r²SCAN", "program": "dft", "energy_above_hull_meV_per_atom": 24, "magnetic_order": "none"}, "notes_on_the_results": {"notes": ["By symmetry, the optical modes are 5T1u, seen in infrared spectra alone; and 2T2u, seen in neither.", "The second strongest line, at 210 cm⁻¹, is 100% as strong as the strongest, so a small error could make them change places.", "The Born charges, as means over directions and each element's atoms, are 2.39 for Mg, −2.33 for Se and −2.56 for S. A flat surface's strongest phonon polariton, at which the permittivity is −1, lies at 321 cm⁻¹.", "The remaining notes are on the crystal's structure and ground state.", "Another structure of this formula, one from Alexandria in space group Pmn2_1, lies 16 meV per atom below the crystal."]}, "run_times": {"this_property": ["r²SCAN DFPT Γ-point phonons, permittivity and Born charges with their ground state (8 atoms, 5×5×5 k-mesh, further k-points of its own for the field's response): 19 s on 16 vCPUs (AMD EPYC)."]}}